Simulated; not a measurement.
{"formula": "CsV4Se8O24Cl", "space_group": "I4", "property": "refractive index and optical absorption", "method": {"name": "r²SCAN+U by independent particles, moved to HSE06's gap, without excitons, local fields, phonons or spin–orbit coupling", "program": "dft", "known_error": "We have no test on magnets, and in our tests on 54 other crystals with direct gaps over 1.2 eV, it missed the refractive index measured below the gap by 3% on average."}, "notes": ["In a magnet one shift for all transitions is crude, and those within an ion's own shell, which colour many such crystals, are missing.", "The onsets share the error of HSE06's gap. In our tests on seven magnetic oxides of Ti or V, HSE06's gap was 0.9 to 2.2 eV wider than the measured one.", "Coordinates of k are in the reciprocal axes of the conventional cell.", "The remaining notes are on the crystal's structure and ground state.", "r²SCAN+U can choose the wrong magnetic order, or give one to a crystal that really has none.", "A U can give moments to a compound with one d electron that really has none, as it does the metal SrVO₃, and VO₂, whose ions really pair."], "caution": "The crystal's structure or ground state is in some doubt; see the notes after the results.", "structure": {"cell": {"a": 12.937, "c": 7.086}, "sites": [["Cs", "2a", 0, 0, 0.0025], ["V", "8c", 0.2432, 0.2536, 0.7889], ["Se", "8c", 0.0329, 0.2305, 0.5068], ["Se", "8c", 0.0532, 0.6581, 0.008], ["Cl", "2a", 0, 0, 0.5019], ["O", "8c", 0.0395, 0.3763, 0.5098], ["O", "8c", 0.1021, 0.7207, 0.1954], ["O", "8c", 0.1044, 0.7212, 0.8224], ["O", "8c", 0.1065, 0.2055, 0.6959], ["O", "8c", 0.1092, 0.2078, 0.3196], ["O", "8c", 0.2101, 0.2742, 0.0094]], "relaxed_in": "r²SCAN+U (U = 1 eV on V)", "starting_structure": "a measured one from the Crystallography Open Database"}, "values": {"refractive_index_at_long_wavelengths": 1.92, "electronic_permittivity": 3.69, "refractive_index_at_589_nm": 1.97, "refractive_index_at_589_nm_by_polarisation": {"across c": 1.9, "along c": 2.1}, "birefringence_at_long_wavelengths": 0.18, "birefringence_at_589_nm": 0.194, "abbe_number": 26, "onset_of_direct_absorption_at_1_per_μm_eV": 3.45, "onset_above_band_gap_eV": 0.12, "onset_of_direct_absorption_at_10_per_μm_eV": 5.25, "direct_absorption_at_589_nm_per_μm": 0, "efficiency_of_an_ideal_solar_cell_0.5_μm_thick_by_direct_absorption_percent": 1.3}, "ground_state": {"method": "r²SCAN+U", "program": "dft", "energy_above_hull_meV_per_atom": 0, "magnetic_order": "ferromagnetic", "kind_of_order_is_decided_in_this_method": false}, "notes_on_the_results": {"notes": ["Every transition is moved up by 1.57 eV, which makes the least direct gap 3.33 eV, as in HSE06. That is also its band gap.", "The transition across r²SCAN+U's least direct gap, at the zone-boundary point k = (1, 0, 0), is weak: its Kane energy 2|p|²/m is 0.01 eV, as a mean over polarisations (0.00 across c and 0.04 along c). The first transition at that point whose mean Kane energy is 1 eV or more lies 2.06 eV higher.", "The polarisations' onsets lie close together: their spread, from where one reaches 1 per μm to where all do, is 0.06 eV.", "Up to 10 eV, the mean ε₂, smoothed by 0.1 eV, has peaks of 0.17 at 3.6 eV, 3.3 at 5.4 eV and 4.7 at 7.3 eV.", "The remaining notes are on the crystal's structure and ground state.", "The magnetic order is undecided, since the lowest states are too close to rank with confidence.", "The gap depends on the order: in r²SCAN+U and on the same k-points, another state, with opposed spins and no net moment, has a gap that is 0.05 eV wider."]}, "run_times": {"this_property": ["HSE06 single point with band energies (38 atoms, 3×3×3 k-mesh, bands at 4 k-points, spin-polarised): 2.2 min on 32 vCPUs (AMD EPYC).", "r²SCAN+U single point with independent-particle optics (38 atoms, 80 k-points, 20-point k-mesh for the optics, 314 bands, k·p interpolation between the k-points, spin-polarised): 2.4 min on 16 vCPUs (AMD EPYC).", "r²SCAN+U single point with independent-particle optics (38 atoms, 80 k-points, 1 k-point for the optics, 76 empty bands, spin-polarised): 2.8 min on 16 vCPUs (AMD EPYC).", "Together these used 2.6 vCPU-hours."]}}